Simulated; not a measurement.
{"formula": "C14H14Cu2I2N4", "space_group": "P-1", "property": "one free layer's structure and bands, and the energy to peel it off the crystal", "method": {"name": "r²SCAN+rVV10, with HSE06 for the gap that is marked so", "program": "dft", "known_error": "In our tests its exfoliation energies lay within the wide scatter of measurements for three crystals and 35% under the one measurement for a fourth, the gaps of 11 monolayers were on average a fifth narrower than tunnelling spectra give on a substrate (which itself narrows them), and the ionisation energies of three dichalcogenides were within 0.15 eV of the usual values on a substrate, so that with the narrow gaps their affinities came out 0.4 to 0.6 eV too large, while wide-gap BN's ionisation energy was 1.5 eV too small. Those tests were all without HSE06."}, "notes": ["Energies are for each Å² that the layer has in the crystal.", "Here k is in the reciprocal vectors of the layer's cell.", "The layer's other figures leave out spin–orbit coupling.", "The shortest contact between the crystal's layers is H–H.", "The layer was relaxed with about 14 Å of vacuum between its images, keeping its symmetry, and wasn't tested for distortions or unstable vibrations. Its cell is converged to about 0.3% by its stress, with any steps made between relaxations in fixed cells.", "The space group and the ground state are the bulk crystal's, as are the sizes of the errors in the later notes, though their warnings about the method hold for the layer too.", "The remaining notes are on the crystal's structure and ground state.", "r²SCAN binds monovalent Cu in halides too weakly against divalent Cu and the metal, by 0.3 to 0.5 eV for each Cu atom in our tests against measurement. So it makes the real CuCl, CuBr and CuI unstable, and halides with less Cu too stable.", "r²SCAN+rVV10 puts Cu's and Ag's filled d levels too high, so such a compound's gap is typically 0.6 to 1.1 eV too narrow, and can close."], "caution": "Some of these results are doubtful; see the notes after them.", "values": {"exfoliation_energy_meV_per_Å2": null, "exfoliation_energy_without_relaxing_the_layer_meV_per_Å2": 22.8, "layer_band_gap_eV": null, "layer_spacing_in_the_crystal_Å": 6.75, "shortest_contact_between_layers_Å": 2.31}, "structure": {"free_layer": {"layer_group_in_its_standard_setting": "p-1", "cell": {"a": 7.351, "b": 7.888, "gamma": 100.42}, "columns": ["element", "x", "y", "height_Å"], "atoms": [["Cu", 0.1538, 0.3956, -0.21], ["Cu", 0.8462, 0.6044, 0.21], ["C", 0.3894, 0.5736, -3.945], ["C", 0.5423, 0.696, -3.606], ["C", 0.2855, 0.4822, -2.939], ["C", 0.5905, 0.7183, -2.261], ["C", 0.7585, 0.8355, -1.884], ["C", 0.4742, 0.6251, -1.311], ["C", 0.0173, 0.9516, -0.634], ["C", 0.9827, 0.0485, 0.634], ["C", 0.5258, 0.3749, 1.311], ["C", 0.2415, 0.1645, 1.884], ["C", 0.4095, 0.2817, 2.261], ["C", 0.7145, 0.5178, 2.939], ["C", 0.4577, 0.304, 3.606], ["C", 0.6106, 0.4264, 3.945], ["N", 0.3229, 0.5109, -1.632], ["N", 0.8591, 0.8135, -0.867], ["N", 0.1409, 0.1865, 0.867], ["N", 0.6771, 0.4891, 1.632], ["H", 0.3498, 0.548, -4.977], ["H", 0.627, 0.77, -4.366], ["H", 0.164, 0.3866, -3.159], ["H", 0.8017, 0.9465, -2.538], ["H", 0.0381, 0.0418, -1.475], ["H", 0.1405, 0.8945, -0.493], ["H", 0.5001, 0.6482, -0.254], ["H", 0.4999, 0.3518, 0.254], ["H", 0.8595, 0.1055, 0.493], ["H", 0.9619, 0.9582, 1.475], ["H", 0.1983, 0.0535, 2.538], ["H", 0.836, 0.6134, 3.159], ["H", 0.373, 0.23, 4.366], ["H", 0.6502, 0.452, 4.977], ["I", 0.8258, 0.3538, -1.616], ["I", 0.1742, 0.6462, 1.616]], "relaxed_in": "r²SCAN+rVV10"}, "bulk_crystal": {"cell": {"a": 7.659, "b": 8.025, "c": 8.108, "alpha": 117.74, "beta": 89.98, "gamma": 109.75}, "sites": [["Cu", "2i", 0.1635, 0.397, 0.3694], ["C", "2i", 0.0423, 0.0198, 0.9226], ["C", "2i", 0.1561, 0.0117, 0.3183], ["C", "2i", 0.3165, 0.0589, 0.6138], ["C", "2i", 0.3119, 0.1197, 0.4789], ["C", "2i", 0.3869, 0.6605, 0.2271], ["C", "2i", 0.4676, 0.1754, 0.7657], ["C", "2i", 0.4669, 0.283, 0.4939], ["N", "2i", 0.099, 0.1061, 0.2519], ["N", "2i", 0.3831, 0.611, 0.3651], ["H", "2i", 0.0881, 0.182, 0.9673], ["H", "2i", 0.0874, 0.8461, 0.2553], ["H", "2i", 0.1635, 0.9744, 0.8992], ["H", "2i", 0.204, 0.9239, 0.5989], ["H", "2i", 0.2656, 0.5695, 0.1119], ["H", "2i", 0.477, 0.1387, 0.8774], ["H", "2i", 0.4749, 0.3228, 0.3825], ["I", "2i", 0.1418, 0.5501, 0.7432]], "relaxed_in": "r²SCAN+rVV10", "starting_structure": "a measured one from the Crystallography Open Database"}}, "ground_state": {"method": "r²SCAN+rVV10", "program": "dft", "energy_above_hull_meV_per_atom": 225, "magnetic_order": "none"}, "notes_on_the_results": {"notes": ["As the free layer relaxes it breaks or forms bonds (Cu–Cu goes from 3.61 to 3.06 Å), so it's no longer the crystal's layer. So the relaxed layer's figures are unreliable, and none is given as a value. Its structure is given as its runs left it.", "The layer changes its shape when it's freed, with atoms moving by up to 0.9 Å.", "The layer's gap comes out indirect, with its valence top at k = (0.5, −0.5) and its conduction bottom at k = (0.5, 0), but by under 0.1 eV, too little for the method to settle.", "In HSE06, by the DFT code, at the same positions and without spin–orbit coupling, the layer's gap is 2.38 eV, direct or nearly so. The crystal's gap in HSE06 is 2.31 eV.", "In the DFT code's r²SCAN+rVV10, the layer's gap is 1.34 eV with spin–orbit coupling and 1.36 eV without."]}, "run_times": {"this_property": ["r²SCAN+rVV10 single point, 12 runs (36 atoms): from 7 s (36 k-points) to 13 s (9 k-points, cell with vacuum) on 16 vCPUs (AMD EPYC), summing to 2.1 min.", "r²SCAN+rVV10 relaxation in a fixed cell, 12 runs (36 atoms): from 22 s (9 k-points, cell with vacuum, 9 steps) to 38 s (9 k-points, cell with vacuum, 13 steps) on 16 vCPUs (AMD EPYC), summing to 5.7 min.", "r²SCAN+rVV10 single point with band energies, 4 runs (36 atoms, 9 k-points, cell with vacuum): from 32 s (bands at 49 k-points) to 48 s (bands at 45 k-points) on 16 vCPUs (AMD EPYC), summing to 2.6 min.", "HSE06 single point with band energies, 2 runs (36 atoms, bands at 4 k-points): 52 s (9 k-points, cell with vacuum) and 56 s (48 k-points) on 32 vCPUs (AMD EPYC).", "r²SCAN+rVV10+SOC single point with band energies (36 atoms, 9 k-points, bands at 15 k-points, cell with vacuum): 50 s on 16 vCPUs (AMD EPYC).", "Together these used 3.9 vCPU-hours."]}}